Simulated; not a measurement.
{"property": "migration barrier of a dopant or an impurity", "host": "AlN", "host_structure": "wurtzite", "guest": "H", "defect": "interstitial H", "charge": 1, "unpaired_electrons": 0, "choice_of_charge": "A rough first look in r²SCAN tried the charges +1 and −1. This one was taken as the lowest of those over part of the gap. It needn't be the stable one at a given Fermi level.", "definition": "The highest point of the lowest path that was found on which the guest can travel without end in at least one direction, counted from the defect's lowest form (a form is a relaxed local minimum), at a fixed charge and spin. As for diffusion in equilibrium, the path needn't pass through that form, though a guest that starts there has to get out of it first. The guest may take a host atom's site while that atom stays beside it (within 3.3 Å for the lowest form, unless the path has a lower one, and about 4.7 Å on the way, or 0.3 Å more in the larger cell). It leaves out the energy to form the defect, and any trapping at others.", "method": "Plane-wave PAW DFT in our DFT code, on the host's r²SCAN lattice, with the supercell fixed and all atoms free. Forms were relaxed from many starts and joined by climbing-image elastic bands, in r²SCAN at 420 eV, in 96 sites with one mean-value k-point. The search then went on from its low forms and hops in 300 sites with the Γ point. In all it took 81 relaxations and 49 bands in r²SCAN. r²SCAN's barrier is from single points on the deciding structures, at 520 eV with one mean-value k-point. HSE06's adds to each of those the change from r²SCAN to HSE06 in the 96-site cell, where both relaxed the forms and the bands. HSE06 had no search of its own. The barrier has no spin polarisation. Single points at 420 eV, with the searches' k-points, then tested the lowest form and the highest saddle against r²SCAN's triplet and, if that lay under 2.5 eV above, against a start with opposite spins. Warnings about magnetism can come from those. A charged cell has a uniform background, and no correction, which would nearly cancel in a barrier. There is no zero-point, thermal, spin–orbit or added dispersion term.", "known_errors": "Against measured barriers of interstitials, r²SCAN missed 13 in covalent semiconductors, mostly silicon, by 0.11 eV on average (at worst 0.75 too low); 5 of H, Li and He in TiO₂, SnO₂ and In₂O₃ by 0.42 eV on average (at worst 1.15 too low); and 10 loosely measured ones, most in nitrides, by 0.43 eV on average (at worst 1.15 too low). HSE06 did about as well. None was of a halogen or in HfO₂, ZrO₂ or Al₂O₃, and a measured barrier can include trapping or be along a harder direction. The search can miss a lower form or path. A second one, with other random starts and twice the effort, moved 3 of 97 barriers by over 0.1 eV. VASP, on the same structures, came within 0.02 eV of 18 r²SCAN barriers of closed-shell defects in hosts with a gap, on average, and 0.11 at worst.", "migration_barrier_eV": {"r2SCAN": 0.89, "HSE06": 0.94}, "r2SCAN_barrier_is_for_travel": "within the (0 0 1) plane", "directions": {"about": "These are r²SCAN's as relaxed, and those by extent count from form A. Directions and planes are in the conventional cell, and stand for their equivalents, which together may span more dimensions than one path does. All but the lowest had a lighter search, and so are upper bounds.", "r2SCAN_barriers_by_extent_of_travel_eV": {"within the (0 0 1) plane": 0.9, "in all three dimensions": 0.95}}, "path": {"about": "Structures and energies here are r²SCAN's as relaxed, before the final single points, and energies count from form A. A letter stands for all of a form's copies by symmetry, and a hop may be taken either way. Up to five of the lowest forms are listed, with those on the path. Other atoms than those named may lie well off their sites.", "forms": {"A": {"r2SCAN_energy_eV": 0.0, "is": "H 0.8 Å from a site of N. Nearest to the guest are 1 N at 1.01 Å."}, "B": {"r2SCAN_energy_eV": 0.13, "is": "H between the sites. Nearest to the guest are 1 N at 1.03 Å."}, "C": {"r2SCAN_energy_eV": 0.27, "is": "H between the sites. Nearest to the guest are 1 N at 1.02 Å."}}, "hops": [{"hop": 1, "between": ["B", "A"], "largest_moves": "H by 1.2 Å", "r2SCAN_energies_along_it_eV": [0.13, 0.2, 0.13, 0.02, 0.0]}, {"hop": 2, "between": ["B", "B"], "largest_moves": "H by 1.2 Å", "r2SCAN_energies_along_it_eV": [0.13, 0.28, 0.9, 0.34, 0.13], "is_the_highest": true}], "a_sequence_of_hops_that_repeats": [1, 2, 1], "at_the_highest_saddle": "Nearest to the guest are 2 N at 1.41 Å and 1 Al at 1.71 Å."}, "r2SCAN_as_relaxed_by_sites_in_the_supercell_eV": {"96": 0.89, "300": 0.9, "96, for the larger cell's form and saddle": 0.89}, "structures": {"about": "The cells are the host's r²SCAN ones. The atoms are those within 4.5 Å of the guest, in Å from it, as r²SCAN relaxed them. The saddle needn't lie beside the lowest form.", "space_group": "P6_3mc (186)", "conventional_cell_ang": [[3.107, 0.0, 0.0], [-1.553, 2.69, 0.0], [0.0, 0.0, 4.978]], "supercell_ang": [[0.0, 0.0, 14.935], [15.533, 0.0, 0.0], [-7.767, 13.452, 0.0]], "lowest_form": ["H 0.00 0.00 0.00", "N -0.01 0.00 1.01", "Al -0.01 0.01 -1.97", "Al -0.01 -1.85 1.43", "Al 1.60 0.93 1.43", "Al -1.61 0.93 1.43", "N -0.01 -1.82 -1.79", "N 1.57 0.92 -1.79", "N -1.59 0.92 -1.79", "N 1.54 -2.68 0.77", "N 3.09 0.01 0.77", "N -1.55 -2.68 0.77", "N 1.55 2.69 0.77", "N -3.10 0.01 0.77", "N -1.56 2.69 0.77", "Al 1.55 -2.68 -1.13", "Al 3.10 0.00 -1.13", "Al -1.56 -2.68 -1.13", "Al 1.54 2.70 -1.13", "Al -3.11 0.00 -1.13", "Al -1.56 2.70 -1.13", "N -0.01 -1.80 3.31", "N 1.55 0.91 3.31", "N -1.57 0.91 3.30", "Al 3.10 -1.79 1.37", "Al -3.11 -1.79 1.37", "Al -0.01 3.59 1.37", "Al -0.01 0.00 3.88", "N 3.09 -1.79 -1.73", "N -3.11 -1.79 -1.73", "N -0.01 3.59 -1.73", "N -0.01 0.00 -4.06", "Al -0.01 -1.91 -3.70", "Al 1.65 0.96 -3.70", "Al -1.67 0.96 -3.70"], "highest_saddle": ["H 0.00 0.00 0.00", "N 0.93 1.04 0.18", "N -0.44 -1.33 0.18", "Al 1.23 -0.71 0.95", "Al -0.55 2.10 0.83", "Al -2.10 -0.58 0.83", "Al -0.49 -1.50 -1.76", "Al 1.05 1.17 -1.76", "N -2.07 1.20 0.22", "N 1.08 -0.62 -2.30", "Al -2.07 1.19 -1.69", "N 1.09 -0.63 2.77", "N 2.67 -1.54 0.22", "N -0.50 2.08 -2.28", "N -2.05 -0.60 -2.28", "Al -0.48 -3.28 0.80", "Al 2.60 2.05 0.80", "N -2.04 -0.61 2.71", "N -0.50 2.07 2.71", "Al 2.63 -1.52 -1.70", "Al 1.05 1.18 3.33", "Al -0.50 -1.50 3.33", "N -0.50 3.86 0.22", "N -3.59 -1.50 0.22", "N 2.61 2.07 -2.26", "N -0.49 -3.30 -2.26", "Al -2.06 1.19 3.31", "Al -3.60 -1.50 -1.69", "Al -0.50 3.87 -1.69", "N 2.59 2.06 2.69", "N -0.49 -3.27 2.69", "Al -3.63 2.09 0.81", "N 4.14 1.16 0.22", "N 1.06 -4.17 0.22", "Al 4.21 -0.63 0.81", "Al 2.65 -3.33 0.81", "Al 1.07 -0.62 -4.20"]}, "warnings_in_any_run_including_those_set_aside": {"cutoff_below_recommended": "The cutoff of 420 eV is below the recommended 500 eV.", "neb_end_point": "The first end point is at least 0.119 eV higher than another geometry on the same side of the energy maximum, so the barrier from this end point is underestimated.", "lost_moment": "An atom or the cell lost its initial magnetic moment."}, "run_times": ["a first look at one charge, with several r²SCAN relaxations side by side, in our DFT code (97 atoms): 93 s on 16 vCPUs (AMD EPYC).", "a stretch of the search, which is many r²SCAN relaxations and elastic bands, in our DFT code, 2 runs (97 to 301 atoms): 1,062 to 2,277 s each on 16 vCPUs (AMD EPYC).", "r²SCAN single point, in our DFT code, 2 runs (97 atoms): 13 to 14 s each on 16 vCPUs (AMD EPYC).", "r²SCAN single point, at the higher cutoff and on the finer mesh, in our DFT code, 4 runs (301 atoms): 35 to 49 s each on 16 vCPUs (AMD EPYC).", "relaxations in r²SCAN and then in HSE06, in our DFT code, 2 runs (97 atoms): 42 to 49 s each on 16 vCPUs (AMD EPYC).", "elastic bands in r²SCAN and then in HSE06, with their ends' relaxations, in our DFT code, 2 runs (97 atoms): 173 to 211 s each on 16 vCPUs (AMD EPYC).", "HSE06 single point, in our DFT code (97 atoms): 34 s on 16 vCPUs (AMD EPYC).", "r²SCAN single points that test a closed shell against spin-polarised states, in our DFT code, 3 runs (97 to 301 atoms): 41 to 102 s each on 16 vCPUs (AMD EPYC)."]}